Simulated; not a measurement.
{"material": "amorphous Hf₃₅Al₃₁Si₂₆Zr₈ oxide", "nominal_atomic_percent": {"Al": 10.9, "Hf": 12.3, "O": 64.85, "Si": 9.14, "Zr": 2.81}, "how_its_cells_were_made": "The learned potential PET-MAD-S 1.6 cooled 6 melts of about 99 atoms (starting temperature 4200 to 4500 K) at 93 to 99 K/ps, with its pressure corrected to DFT's, to 45% of their starting temperature, and then to 300 K in a few ps. VASP, in r²SCAN+rVV10 without spin, then relaxed each glass's atoms and volume at 0 K. Springs kept the hot anions from pairing. So fast a quench leaves more disorder than a real glass has, and the composition may really crystallise or unmix.", "cell": "Number 1 of 6. One cell's values scatter about the glass's.", "atoms_in_the_cell": {"Al": 10, "Hf": 12, "O": 63, "Si": 9, "Zr": 3}, "structure": {"method": "A learned potential's quench, last relaxed in r²SCAN+rVV10 by our DFT code.", "cubic_cell_side_angstrom": 10.622, "positions_angstrom": {"Al": [[8.34, 0.26, 7.59], [0.6, 4.49, 2.72], [2.0, 7.7, 3.07], [2.21, 2.1, 3.16], [3.2, 6.49, 5.98], [0.13, 6.38, 4.66], [2.02, 4.12, 7.22], [1.17, 8.86, 5.7], [1.09, 6.7, 8.25], [4.1, 6.05, 8.87]], "Hf": [[0.26, 1.05, 9.86], [0.41, 6.59, 0.68], [6.88, 7.16, 8.24], [3.66, 2.4, 8.9], [0.12, 10.46, 3.42], [9.29, 4.81, 8.36], [6.41, 3.84, 7.05], [4.15, 4.12, 4.33], [8.24, 10.31, 1.54], [5.64, 9.62, 9.59], [3.23, 0.6, 0.94], [0.76, 1.2, 6.33]], "O": [[6.52, 6.54, 1.2], [8.72, 0.57, 3.47], [1.02, 1.59, 4.4], [2.16, 1.92, 10.12], [9.67, 7.58, 5.19], [3.73, 2.03, 4.2], [0.69, 6.4, 2.97], [7.91, 1.75, 1.02], [9.17, 6.28, 1.22], [10.01, 3.33, 2.16], [6.31, 1.21, 3.76], [4.12, 8.25, 5.92], [2.84, 4.71, 5.81], [4.2, 10.56, 2.68], [1.71, 7.09, 5.19], [9.64, 9.2, 2.33], [7.81, 1.07, 6.09], [5.71, 3.51, 5.3], [8.55, 9.23, 7.12], [10.25, 4.71, 4.46], [4.74, 4.69, 2.57], [2.19, 2.32, 7.32], [5.97, 8.19, 3.76], [10.22, 2.83, 6.34], [2.12, 3.88, 3.32], [3.87, 9.01, 0.38], [4.81, 0.91, 10.24], [9.89, 2.85, 10.21], [4.48, 10.16, 7.95], [6.43, 9.51, 1.06], [4.89, 3.42, 10.34], [7.17, 0.57, 8.95], [7.77, 3.38, 8.62], [10.11, 0.76, 8.03], [3.6, 7.26, 2.74], [4.7, 6.13, 5.04], [1.54, 8.23, 1.4], [1.56, 9.14, 3.93], [3.86, 6.02, 10.61], [8.87, 6.69, 7.55], [0.57, 5.11, 7.36], [1.79, 10.16, 10.23], [3.12, 4.32, 8.62], [7.82, 5.83, 9.58], [7.78, 4.12, 0.78], [5.04, 7.69, 8.94], [1.43, 0.77, 2.1], [2.31, 10.05, 6.47], [8.34, 4.53, 6.41], [9.61, 0.0, 0.16], [3.37, 2.37, 1.72], [10.52, 5.97, 9.48], [7.33, 8.67, 9.34], [0.41, 8.08, 7.26], [4.74, 10.61, 5.38], [5.56, 5.41, 7.91], [1.38, 4.93, 1.07], [8.31, 2.93, 4.35], [10.55, 10.16, 5.5], [2.82, 6.64, 7.69], [5.45, 2.4, 7.99], [6.63, 7.53, 6.27], [1.65, 7.57, 9.73]], "Si": [[9.29, 3.71, 5.35], [8.99, 3.02, 0.98], [7.78, 5.77, 0.6], [5.51, 7.56, 5.15], [9.43, 7.98, 6.74], [2.3, 8.69, 0.03], [7.74, 1.4, 4.5], [3.93, 9.81, 6.51], [4.76, 0.76, 3.96]], "Zr": [[6.58, 2.31, 9.92], [3.56, 4.41, 1.08], [5.25, 7.9, 1.9]]}}, "density": {"method": "The volume that VASP's r²SCAN+rVV10 gave after the learned potential's quench.", "known_error": "It was 4% from the measured density (root mean square) in 45 oxide glasses and dense films.", "g_per_cm3": 5.47}, "thermal_conductivity": {"method": "Calculated by the harmonic theory of Allen and Feldman, in r²SCAN+rVV10 without spin, by our plane-wave PAW DFT code. That relaxed the cell's atoms again at its volume, to 0.003 eV/Å, and found its force constants by perturbation theory, at 500 eV and Γ. They were interpolated to 4×4×4 wavevectors, with the long-ranged forces of the Born charges. A mode's diffusivity sums its couplings to the others by the heat flux, and we gave that sum's delta function a Gaussian's standard deviation of 1.4 meV, which is four spacings of the lower half of the modes. The modes have Bose–Einstein statistics, and the structure is frozen at every temperature. Anharmonicity, the long free paths of sound waves, any electrons' heat and a film's interfaces are left out.", "known_error": "It usually reads low, and it failed its check on films. For about 55 bulk oxide glasses at room temperature, it gave a median 0.8 of the measured value, and 0.65 to 1.1 for eight in ten. About a quarter of those were measured as diffusivities, which we multiplied by our own heat capacities. For 19 oxide and nitride films the median was 0.8 too, but that range was 0.5 to 1.6, and it predicted the changes between one laboratory's films no better than assuming none. In–Zn and In–Ga–Zn oxides read 0.45 to 0.75, and no oxide of Hf or Zr could be checked. Other temperatures are nearly unchecked, and the cold values can be much lower still, as Si₃N₄'s was at 100 K.", "at_300_k_w_per_m_k": 0.798, "along_x_y_and_z_at_300_k_w_per_m_k": [0.813, 0.788, 0.793], "by_temperature_w_per_m_k": {"100 K": 0.365, "150 K": 0.522, "200 K": 0.642, "250 K": 0.731, "300 K": 0.798, "400 K": 0.885, "500 K": 0.936, "600 K": 0.968}}, "dielectric_response": {"method": "Perturbation theory in r²SCAN+rVV10 by our DFT code, on a shifted 2×2×2 mesh, with the ions' part from the harmonic modes at Γ. One soft mode can dominate that part in a cell.", "known_error": "These weren't themselves checked against measurements. In 356 oxide cells both constants were a median 2% above those of a method in VASP, whose static constant erred by about 25% against measured oxides. That one was 1.6 to 1.8 times too high for five of nine films with much La or Zr, and only 0.4 to 0.6 of the four highest measured constants, those of Nb₂O₅, SrTa₂O₆, LaLuO₃ and a bismuth borate.", "electronic_dielectric_constant": 3.35, "static_dielectric_constant": 10.7, "mean_born_charges_e": {"Al": 2.92, "Hf": 4.67, "O": -2.08, "Si": 3.46, "Zr": 4.88}}, "run_times": ["r²SCAN+rVV10 relaxation, perturbation theory with a field and Allen–Feldman sums in our DFT code (97 atoms): 500 s on 16 vCPUs (AMD EPYC)."]}